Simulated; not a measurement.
{"formula": "H4B2O4", "space_group": "P2_1/c", "property": "a structure, formation energy and energy above competing phases from up to four learned potentials", "method": {"name": "a look by learned potentials, starting from the crystal as relaxed in r²SCAN+rVV10", "program": "UPET 0.3.1; MACE 0.3.16; ASE 3.30", "run_in": "the learned potential PET-MAD", "as_run": ["Learned potentials relaxed the crystal again, with its symmetry kept, so the structure and all values here come from their relaxations and not from DFT's. They give no moments and no gap. This is PET-MAD's structure."], "in_general": "Up to four learned potentials, and not DFT, relax the crystal, its elements and its likeliest competing phases: PET-MAD 1.6 and PET-OMATPES, which learned r²SCAN, and PET-OMat and MACE-MPA-0, which learned PBE. The first that suits it gives the values. None has dispersion or tells magnetic orders apart. For nine in ten dense, nonmagnetic crystals, volume was within 1% of r²SCAN's, and energy above competing phases within 25 meV per atom. ASE relaxes each structure, and our own scripts compare their energies. A gas is taken as a solid, with a fixed correction to r²SCAN's gas in the potentials that learned that functional.", "caveats": ["This crystal's bonds form no network in three dimensions. If its parts are held together only weakly, the volume can be far off, since the energy then changes little with the gaps between them and no potential has dispersion."]}, "notes": ["potential | learned from | space group | volume (Å³ per atom) | formation energy (eV per atom) | height above the lowest mixture (meV per atom)", "This crystal's bonds form no network in three dimensions. If its parts are held together only weakly, the volume can be far off, since the energy then changes little with the gaps between them and no potential has dispersion.", "Fixed settings of the potentials' relaxations of a crystal and its competing phases, unless a run says otherwise: BFGS moves the atoms and the cell together, in steps of up to 0.15 Å, until the forces are under 0.003 eV/Å or ten energies in a row lie within 0.04 meV per atom. It stops after 300 steps, or fewer in a cell of over 20 atoms, and has then settled only if its energy moved by under 2 meV per atom in the last fifth of those steps.", "Its formula, as written here, counts as 2 formula units."], "values": {"volume_in_a_learned_potential_at_its_own_relaxed_structure_in_Å³_per_atom": 8.87, "formation_energy_in_a_learned_potential_at_its_own_relaxed_structures_in_eV_per_atom": -1.426, "energy_above_competing_phases_in_a_learned_potential_at_its_own_relaxed_structures_in_meV_per_atom": 188}, "structure": {"cell": {"a": 7.065, "b": 7.616, "c": 6.786, "beta": 113.33}, "sites": [["H", "4e", 0.0671, 0.2006, 0.0598], ["H", "4e", 0.2038, 0.5655, 0.6979], ["H", "4e", 0.3318, 0.6195, 0.3494], ["H", "4e", 0.3795, 0.1602, 0.8818], ["B", "4e", 0.0787, 0.5767, 0.0863], ["B", "4e", 0.4249, 0.0823, 0.4221], ["O", "4e", 0.0525, 0.7453, 0.5624], ["O", "4e", 0.2474, 0.0556, 0.2429], ["O", "4e", 0.2478, 0.5224, 0.2607], ["O", "4e", 0.4785, 0.2465, 0.9762]], "relaxed_in": "r²SCAN+rVV10", "starting_structure": "a measured one from the Crystallography Open Database"}, "notes_on_the_results": {"notes": ["Learned potentials relaxed the crystal again, with its symmetry kept, so the structure and all values here come from their relaxations and not from DFT's. They give no moments and no gap. This is PET-MAD's structure.", "Relaxed H₄B₂O₄ (its formula unit is taken as H₂BO₂): space group P2_1/c, 40 atoms in the primitive cell, 8.87 Å³ per atom, 1.68 g/cm³", "{\"group\": \"P2_1/c\", \"cell\": {\"a\": 7.291, \"b\": 7.643, \"c\": 7.087, \"beta\": 116.1}, \"sites\": [[\"H\", \"4e\", 0.0646, 0.2017, 0.0657], [\"H\", \"4e\", 0.2007, 0.5665, 0.6999], [\"H\", \"4e\", 0.3366, 0.6198, 0.3446], [\"H\", \"4e\", 0.3757, 0.1615, 0.8846], [\"B\", \"4e\", 0.0804, 0.5767, 0.0837], [\"B\", \"4e\", 0.4216, 0.0811, 0.4237], [\"O\", \"4e\", 0.0546, 0.7464, 0.5563], [\"O\", \"4e\", 0.2429, 0.0539, 0.2466], [\"O\", \"4e\", 0.2503, 0.5235, 0.2579], [\"O\", \"4e\", 0.473, 0.2482, 0.9791]]}", "Neighbours: H1 and H2 have 1 O at 0.98 Å, and face 1 O at 1.76 to 1.77 Å (O–H···O 161°). H3 and H4 have 1 O at 0.99 Å, and face 1 O at 1.71 Å (O–H···O 166 to 167°). B1 and B2 have 2 O at 1.37 Å (116° apart) and 1 B at 1.71 Å. O1, O2, O3 and O4 have 1 H at 0.98 to 0.99 Å and 1 B at 1.37 Å.", "The strongest bonds, judged by their lengths, form separate H₄B₂O₄ groups, and the shortest contact between those is H–O at 1.71 Å. Between atoms other than H it is O–O at 2.68 Å.", "PET-MAD | r²SCAN | P2_1/c | 8.87 | −1.426 | 188", "PET-OMATPES | r²SCAN | P2_1/c | 8.68 | −1.406 | 189", "MACE-MPA-0 | PBE | P2_1/c | 11.32 | −1.305 | 195", "Each potential's energies are on its own scale. It relaxed the elements too, and the listed phases that were likeliest to compete: 6 compounds of other formulas. In PET-MAD the energy above these competing phases is 188 meV per atom, which is the height above the mixture.", "PET-OMat gave no structure, since the crystal's parts lie further apart than it can feel. Given the above, the following numbers count as no result, and can be far off. PET-OMat, which ended with a gap too wide for it to feel across, gave a volume of 11.18 Å³ per atom, a formation energy of −1.368 eV per atom and a height of 157 meV per atom above the lowest mixture.", "In each potential, the lowest mixture is 80% HBO₂ (from the Materials Project, space group P2_1/c) and 20% elemental H (based on a solid in space group Cmce), by atoms.", "Relaxing the crystal took 41 steps in PET-MAD, 39 steps in PET-OMATPES (from PET-MAD's result) and 127 steps in MACE-MPA-0."]}, "run_times": {"this_calculation": ["The learned potentials MACE-MPA-0, PET-MAD, PET-OMat and PET-OMATPES, relaxation in each, 12 runs: from 20 s (4 atoms) to 3.4 min (40 atoms) on 4 vCPUs, summing to 22 min."]}}